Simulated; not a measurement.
{"series": "Selective deposition: a layer of FC₆H₄NH₂ [4-fluoroaniline] on each surface", "what_changes": "the surface", "about": "These values are gathered from the members' own records, and the series may have further members that aren't given here. A pair of members is compared in the methods that have both. The methods disagree on it if two put it in opposite orders, each by more than any stated margin, and it's otherwise too close to tell if one is within that margin. Signs are counted likewise. A percentage is null where the mean size is within the margin. Agreement between methods doesn't show that they're right.", "quantities": [{"quantity": "the energy of adding the first molecule, in eV", "methods_and_checks": [{"for": ["amorphous Al₂O₃ with 7.2 OH per nm²", "amorphous HfO₂ with 6.7 OH per nm²", "amorphous SiO₂ with 4.1 OH per nm²", "methylated amorphous SiO₂ (a model of SiOCH), with 2.8 Si–CH₃ and 1.4 OH per nm²"], "about": "Plane-wave PAW DFT on slabs in the DFT code, with no zero-point terms. Learned potentials proposed the packings, r²SCAN+rVV10 relaxed them, and any other method is a single point on those. Each energy is that of its own equation, and the full layer is by our own criterion. A lower packing may exist. This method's transition states missed our check against measurements: r²SCAN+rVV10 put 18 of 19, mostly of small molecules on silicon and metals, lower against the gas than experiments do, and was off by 0.38 eV on average (76% of their mean size, or 3.7 decades in a rate at 250 °C), and rev-vdW-DF2 by 0.30 eV (59%). A second check judged r²SCAN+rVV10's mean errors by pass marks that we fixed beforehand. Its measurements are mostly of small molecules, and its desorptions mostly of weakly bound ones, near 200 K. The 55 free-energy barriers to desorption from metals were 22% off, mostly too high, which passes, but is no better than guessing one value for all (rev-vdW-DF2 was 30% off, mostly too low, and misses). Without Au and Ag r²SCAN+rVV10's error is 32%, which would miss. The 31 on bare oxides and graphite were 18% off, which passes (rev-vdW-DF2 was 29% off, and misses). The 20 prefactors of desorption were 1.5 decades off, mostly too high, which only just passes, but is no better than guessing one value for all. The 16 free-energy barriers to a first reaction on metals were 26% off, mostly too low, which misses (rev-vdW-DF2 was 26% off, mostly too low, and misses). The 14 free-energy barriers to a layer's decomposition on metals were 51% off, mostly too high, which misses, and is no better than guessing one value for all (rev-vdW-DF2 was 50% off, and misses). The worst was four times too high, in a perfect layer that left its fragments no free site, and 3 more layers gave no value. The 10 chances that a precursor reacts at a collision were 4.2 decades off, too high in 8, which misses, and is no better than guessing one value for all (rev-vdW-DF2 was 4.0 decades off, too high in 8, and misses). About half of those references are our estimates from the dose that saturates a face, whereas the calculation is for its best site. The 12 chances that H₂ or CH₄ reacts at a collision with a metal were 1.6 decades off, too high in 12, which passes (rev-vdW-DF2 was 1.0 decades off, too high in 10, and passes). The 43 full layers' densities were 27% off, which misses. On metals the outcome was right for 42 of 43 molecules that react on heating, and 18 of 27 that leave whole, which misses. Another 5 of its slowest cases hadn't ended. No rate was checked for a precursor of Mo, Ru or Hf, on a native oxide, or for any precursor on a layer. These are calculated steps on ideal slabs, and no forecast of whether or where a film grows, even where the methods agree. A rule that we built on such steps called 22 of 50 published cases of selective deposition rightly (44%), where always saying “no selectivity” gets 25."}, {"for": ["bare Cu(111)", "bare Mo(110)", "bare Ru(0001)", "bare W(110)"], "about": "Plane-wave PAW DFT on slabs in the DFT code, with no zero-point terms. Learned potentials proposed the packings, r²SCAN+rVV10 relaxed them, and any other method is a single point on those. Each energy is that of its own equation, and the full layer is by our own criterion. A lower packing may exist. This method's transition states missed our check against measurements: r²SCAN+rVV10 put 18 of 19, mostly of small molecules on silicon and metals, lower against the gas than experiments do, and was off by 0.38 eV on average (76% of their mean size, or 3.7 decades in a rate at 250 °C), and rev-vdW-DF2 by 0.30 eV (59%). A second check judged r²SCAN+rVV10's mean errors by pass marks that we fixed beforehand. Its measurements are mostly of small molecules, and its desorptions mostly of weakly bound ones, near 200 K. The 55 free-energy barriers to desorption from metals were 22% off, mostly too high, which passes, but is no better than guessing one value for all (rev-vdW-DF2 was 30% off, mostly too low, and misses). Without Au and Ag r²SCAN+rVV10's error is 32%, which would miss. The 31 on bare oxides and graphite were 18% off, which passes (rev-vdW-DF2 was 29% off, and misses). The 20 prefactors of desorption were 1.5 decades off, mostly too high, which only just passes, but is no better than guessing one value for all. The 16 free-energy barriers to a first reaction on metals were 26% off, mostly too low, which misses (rev-vdW-DF2 was 26% off, mostly too low, and misses). The 14 free-energy barriers to a layer's decomposition on metals were 51% off, mostly too high, which misses, and is no better than guessing one value for all (rev-vdW-DF2 was 50% off, and misses). The worst was four times too high, in a perfect layer that left its fragments no free site, and 3 more layers gave no value. The 10 chances that a precursor reacts at a collision were 4.2 decades off, too high in 8, which misses, and is no better than guessing one value for all (rev-vdW-DF2 was 4.0 decades off, too high in 8, and misses). About half of those references are our estimates from the dose that saturates a face, whereas the calculation is for its best site. The 12 chances that H₂ or CH₄ reacts at a collision with a metal were 1.6 decades off, too high in 12, which passes (rev-vdW-DF2 was 1.0 decades off, too high in 10, and passes). The 43 full layers' densities were 27% off, which misses. On metals the outcome was right for 42 of 43 molecules that react on heating, and 18 of 27 that leave whole, which misses. Another 5 of its slowest cases hadn't ended. No rate was checked for a precursor of Mo, Ru or Hf, on a native oxide, or for any precursor on a layer. The agreement is also counted without RPBE, for lack of a dispersion term. These are calculated steps on ideal slabs, and no forecast of whether or where a film grows, even where the methods agree. A rule that we built on such steps called 22 of 50 published cases of selective deposition rightly (44%), where always saying “no selectivity” gets 25."}], "members": [{"member": "amorphous Al₂O₃ with 7.2 OH per nm²", "note": "FC₆H₄NH₂ + OH* → C₆H₅NF* + H₂O, up to 3.6 per nm². Its own record lists a doubt.", "r²SCAN+rVV10": 0.04, "rev-vdW-DF2": 0.06, "optB88-vdW": -0.1, "HSE06-D3(BJ)": -0.12, "ωB97M-V": -0.03}, {"member": "amorphous HfO₂ with 6.7 OH per nm²", "note": "FC₆H₄NH₂ + OH* → C₆H₅NF* + H₂O, up to 3.3 per nm².", "r²SCAN+rVV10": 0.23, "rev-vdW-DF2": 0.34, "optB88-vdW": 0.24, "HSE06-D3(BJ)": 0.04, "ωB97M-V": 0.19}, {"member": "amorphous SiO₂ with 4.1 OH per nm²", "note": "FC₆H₄NH₂ + OH* → C₆H₅NF* + H₂O, up to 3.4 per nm². Its own record lists a doubt.", "r²SCAN+rVV10": 0.01, "rev-vdW-DF2": 0.04, "optB88-vdW": -0.16, "HSE06-D3(BJ)": -0.11, "ωB97M-V": -0.1}, {"member": "bare Cu(111)", "note": "FC₆H₄NH₂ → C₆H₅NF* + ½ H₂ (scission of its N–H bond), up to 5.4 per nm². Its own record lists a doubt.", "r²SCAN+rVV10": -0.48, "rev-vdW-DF2": -0.09, "optB88-vdW": -0.16, "RPBE": 1.35}, {"member": "bare Mo(110)", "note": "FC₆H₄NH₂ → C₆H₅NF* + ½ H₂ (scission of its N–H bond), up to 2.6 per nm².", "r²SCAN+rVV10": -3.13, "rev-vdW-DF2": -2.84, "optB88-vdW": -2.65, "RPBE": -0.85}, {"member": "bare Ru(0001)", "note": "FC₆H₄NH₂ → C₆H₅NF* + ½ H₂ (scission of its N–H bond), up to 2.5 per nm².", "r²SCAN+rVV10": -2.64, "rev-vdW-DF2": -2.26, "optB88-vdW": -2.05, "RPBE": -0.25}, {"member": "bare W(110)", "note": "FC₆H₄NH₂ → C₆H₅NF* + ½ H₂ (scission of its N–H bond), up to 2.7 per nm².", "r²SCAN+rVV10": -2.98, "rev-vdW-DF2": -2.66, "optB88-vdW": -2.44, "RPBE": -0.78}, {"member": "methylated amorphous SiO₂ (a model of SiOCH), with 2.8 Si–CH₃ and 1.4 OH per nm²", "note": "FC₆H₄NH₂ → C₆H₅NF* + H*, up to 3.4 per nm². Each opens a bond of the face's. Its own record lists a doubt.", "r²SCAN+rVV10": -0.93, "rev-vdW-DF2": -0.86, "optB88-vdW": -1.02, "HSE06-D3(BJ)": -1.02, "ωB97M-V": -0.95}], "agreement": {"margin": 0.03, "all methods but RPBE": {"on_each_member's_sign": {"agree": 6, "disagree": 2}, "on_each_pair's_order": {"agree": 26, "disagree": 0, "too_close_to_tell": 2}}, "all methods": {"on_each_member's_sign": {"agree": 5, "disagree": 3}, "on_each_pair's_order": {"agree": 26, "disagree": 0, "too_close_to_tell": 2}}, "rev-vdW-DF2 against r²SCAN+rVV10": {"on_each_member's_sign": {"agree": 7, "disagree": 0, "too_close_to_tell": 1}, "on_each_pair's_order": {"agree": 27, "disagree": 0, "too_close_to_tell": 1}, "mean_difference": 0.201, "mean_absolute_difference_as_percent_of_the_mean_size": 15.4, "mean_absolute_difference_in_changes_between_members_as_percent_of_their_mean_size": 11.2}, "optB88-vdW against r²SCAN+rVV10": {"on_each_member's_sign": {"agree": 6, "disagree": 1, "too_close_to_tell": 1}, "on_each_pair's_order": {"agree": 26, "disagree": 0, "too_close_to_tell": 2}, "mean_difference": 0.193, "mean_absolute_difference_as_percent_of_the_mean_size": 22.4, "mean_absolute_difference_in_changes_between_members_as_percent_of_their_mean_size": 22.8}, "HSE06-D3(BJ) against r²SCAN+rVV10": {"on_each_member's_sign": {"agree": 2, "disagree": 1, "too_close_to_tell": 1}, "on_each_pair's_order": {"agree": 5, "disagree": 0, "too_close_to_tell": 1}, "mean_difference": -0.14, "mean_absolute_difference_as_percent_of_the_mean_size": 46.3, "mean_absolute_difference_in_changes_between_members_as_percent_of_their_mean_size": 9.7}, "ωB97M-V against r²SCAN+rVV10": {"on_each_member's_sign": {"agree": 2, "disagree": 0, "too_close_to_tell": 2}, "on_each_pair's_order": {"agree": 5, "disagree": 0, "too_close_to_tell": 1}, "mean_difference": -0.06, "mean_absolute_difference_as_percent_of_the_mean_size": 19.8, "mean_absolute_difference_in_changes_between_members_as_percent_of_their_mean_size": 8.5}, "RPBE against r²SCAN+rVV10": {"on_each_member's_sign": {"agree": 3, "disagree": 1}, "on_each_pair's_order": {"agree": 6, "disagree": 0}, "mean_difference": 2.17, "mean_absolute_difference_as_percent_of_the_mean_size": 94.3, "mean_absolute_difference_in_changes_between_members_as_percent_of_their_mean_size": 21.2}}}, {"quantity": "the mean energy of adding a molecule, up to the full layer, in eV", "methods_and_checks": [{"for": ["amorphous Al₂O₃ with 7.2 OH per nm²", "amorphous HfO₂ with 6.7 OH per nm²", "amorphous SiO₂ with 4.1 OH per nm²", "methylated amorphous SiO₂ (a model of SiOCH), with 2.8 Si–CH₃ and 1.4 OH per nm²"], "about": "Plane-wave PAW DFT on slabs in the DFT code, with no zero-point terms. Learned potentials proposed the packings, r²SCAN+rVV10 relaxed them, and any other method is a single point on those. Each energy is that of its own equation, and the full layer is by our own criterion. A lower packing may exist. This method's transition states missed our check against measurements: r²SCAN+rVV10 put 18 of 19, mostly of small molecules on silicon and metals, lower against the gas than experiments do, and was off by 0.38 eV on average (76% of their mean size, or 3.7 decades in a rate at 250 °C), and rev-vdW-DF2 by 0.30 eV (59%). A second check judged r²SCAN+rVV10's mean errors by pass marks that we fixed beforehand. Its measurements are mostly of small molecules, and its desorptions mostly of weakly bound ones, near 200 K. The 55 free-energy barriers to desorption from metals were 22% off, mostly too high, which passes, but is no better than guessing one value for all (rev-vdW-DF2 was 30% off, mostly too low, and misses). Without Au and Ag r²SCAN+rVV10's error is 32%, which would miss. The 31 on bare oxides and graphite were 18% off, which passes (rev-vdW-DF2 was 29% off, and misses). The 20 prefactors of desorption were 1.5 decades off, mostly too high, which only just passes, but is no better than guessing one value for all. The 16 free-energy barriers to a first reaction on metals were 26% off, mostly too low, which misses (rev-vdW-DF2 was 26% off, mostly too low, and misses). The 14 free-energy barriers to a layer's decomposition on metals were 51% off, mostly too high, which misses, and is no better than guessing one value for all (rev-vdW-DF2 was 50% off, and misses). The worst was four times too high, in a perfect layer that left its fragments no free site, and 3 more layers gave no value. The 10 chances that a precursor reacts at a collision were 4.2 decades off, too high in 8, which misses, and is no better than guessing one value for all (rev-vdW-DF2 was 4.0 decades off, too high in 8, and misses). About half of those references are our estimates from the dose that saturates a face, whereas the calculation is for its best site. The 12 chances that H₂ or CH₄ reacts at a collision with a metal were 1.6 decades off, too high in 12, which passes (rev-vdW-DF2 was 1.0 decades off, too high in 10, and passes). The 43 full layers' densities were 27% off, which misses. On metals the outcome was right for 42 of 43 molecules that react on heating, and 18 of 27 that leave whole, which misses. Another 5 of its slowest cases hadn't ended. No rate was checked for a precursor of Mo, Ru or Hf, on a native oxide, or for any precursor on a layer. These are calculated steps on ideal slabs, and no forecast of whether or where a film grows, even where the methods agree. A rule that we built on such steps called 22 of 50 published cases of selective deposition rightly (44%), where always saying “no selectivity” gets 25."}, {"for": ["bare Cu(111)", "bare Mo(110)", "bare Ru(0001)", "bare W(110)"], "about": "Plane-wave PAW DFT on slabs in the DFT code, with no zero-point terms. Learned potentials proposed the packings, r²SCAN+rVV10 relaxed them, and any other method is a single point on those. Each energy is that of its own equation, and the full layer is by our own criterion. A lower packing may exist. This method's transition states missed our check against measurements: r²SCAN+rVV10 put 18 of 19, mostly of small molecules on silicon and metals, lower against the gas than experiments do, and was off by 0.38 eV on average (76% of their mean size, or 3.7 decades in a rate at 250 °C), and rev-vdW-DF2 by 0.30 eV (59%). A second check judged r²SCAN+rVV10's mean errors by pass marks that we fixed beforehand. Its measurements are mostly of small molecules, and its desorptions mostly of weakly bound ones, near 200 K. The 55 free-energy barriers to desorption from metals were 22% off, mostly too high, which passes, but is no better than guessing one value for all (rev-vdW-DF2 was 30% off, mostly too low, and misses). Without Au and Ag r²SCAN+rVV10's error is 32%, which would miss. The 31 on bare oxides and graphite were 18% off, which passes (rev-vdW-DF2 was 29% off, and misses). The 20 prefactors of desorption were 1.5 decades off, mostly too high, which only just passes, but is no better than guessing one value for all. The 16 free-energy barriers to a first reaction on metals were 26% off, mostly too low, which misses (rev-vdW-DF2 was 26% off, mostly too low, and misses). The 14 free-energy barriers to a layer's decomposition on metals were 51% off, mostly too high, which misses, and is no better than guessing one value for all (rev-vdW-DF2 was 50% off, and misses). The worst was four times too high, in a perfect layer that left its fragments no free site, and 3 more layers gave no value. The 10 chances that a precursor reacts at a collision were 4.2 decades off, too high in 8, which misses, and is no better than guessing one value for all (rev-vdW-DF2 was 4.0 decades off, too high in 8, and misses). About half of those references are our estimates from the dose that saturates a face, whereas the calculation is for its best site. The 12 chances that H₂ or CH₄ reacts at a collision with a metal were 1.6 decades off, too high in 12, which passes (rev-vdW-DF2 was 1.0 decades off, too high in 10, and passes). The 43 full layers' densities were 27% off, which misses. On metals the outcome was right for 42 of 43 molecules that react on heating, and 18 of 27 that leave whole, which misses. Another 5 of its slowest cases hadn't ended. No rate was checked for a precursor of Mo, Ru or Hf, on a native oxide, or for any precursor on a layer. The agreement is also counted without RPBE, for lack of a dispersion term. These are calculated steps on ideal slabs, and no forecast of whether or where a film grows, even where the methods agree. A rule that we built on such steps called 22 of 50 published cases of selective deposition rightly (44%), where always saying “no selectivity” gets 25."}], "members": [{"member": "amorphous Al₂O₃ with 7.2 OH per nm²", "note": "FC₆H₄NH₂ + OH* → C₆H₅NF* + H₂O, up to 3.6 per nm². Its own record lists a doubt.", "r²SCAN+rVV10": 0.16, "rev-vdW-DF2": 0.17, "optB88-vdW": 0.02, "HSE06-D3(BJ)": -0.01, "ωB97M-V": 0.03}, {"member": "amorphous HfO₂ with 6.7 OH per nm²", "note": "FC₆H₄NH₂ + OH* → C₆H₅NF* + H₂O, up to 3.3 per nm².", "r²SCAN+rVV10": 0.17, "rev-vdW-DF2": 0.21, "optB88-vdW": 0.05, "HSE06-D3(BJ)": -0.01, "ωB97M-V": 0.07}, {"member": "amorphous SiO₂ with 4.1 OH per nm²", "note": "FC₆H₄NH₂ + OH* → C₆H₅NF* + H₂O, up to 3.4 per nm². Its own record lists a doubt.", "r²SCAN+rVV10": 0.19, "rev-vdW-DF2": 0.18, "optB88-vdW": 0.02, "HSE06-D3(BJ)": 0.06, "ωB97M-V": 0.07}, {"member": "bare Cu(111)", "note": "FC₆H₄NH₂ → C₆H₅NF* + ½ H₂ (scission of its N–H bond), up to 5.4 per nm². Its own record lists a doubt.", "r²SCAN+rVV10": -0.36, "rev-vdW-DF2": -0.09, "optB88-vdW": -0.27, "RPBE": 1.55}, {"member": "bare Mo(110)", "note": "FC₆H₄NH₂ → C₆H₅NF* + ½ H₂ (scission of its N–H bond), up to 2.6 per nm².", "r²SCAN+rVV10": -2.96, "rev-vdW-DF2": -2.71, "optB88-vdW": -2.53, "RPBE": -0.5}, {"member": "bare Ru(0001)", "note": "FC₆H₄NH₂ → C₆H₅NF* + ½ H₂ (scission of its N–H bond), up to 2.5 per nm².", "r²SCAN+rVV10": -2.17, "rev-vdW-DF2": -1.83, "optB88-vdW": -1.71, "RPBE": 0.12}, {"member": "bare W(110)", "note": "FC₆H₄NH₂ → C₆H₅NF* + ½ H₂ (scission of its N–H bond), up to 2.7 per nm².", "r²SCAN+rVV10": -2.68, "rev-vdW-DF2": -2.34, "optB88-vdW": -2.16, "RPBE": -0.25}, {"member": "methylated amorphous SiO₂ (a model of SiOCH), with 2.8 Si–CH₃ and 1.4 OH per nm²", "note": "FC₆H₄NH₂ → C₆H₅NF* + H*, up to 3.4 per nm². Each opens a bond of the face's. Its own record lists a doubt.", "r²SCAN+rVV10": -0.51, "rev-vdW-DF2": -0.47, "optB88-vdW": -0.68, "HSE06-D3(BJ)": -0.58, "ωB97M-V": -0.56}], "agreement": {"margin": 0.03, "all methods but RPBE": {"on_each_member's_sign": {"agree": 5, "disagree": 0, "too_close_to_tell": 3}, "on_each_pair's_order": {"agree": 25, "disagree": 0, "too_close_to_tell": 3}}, "all methods": {"on_each_member's_sign": {"agree": 3, "disagree": 2, "too_close_to_tell": 3}, "on_each_pair's_order": {"agree": 25, "disagree": 0, "too_close_to_tell": 3}}, "rev-vdW-DF2 against r²SCAN+rVV10": {"on_each_member's_sign": {"agree": 8, "disagree": 0}, "on_each_pair's_order": {"agree": 25, "disagree": 0, "too_close_to_tell": 3}, "mean_difference": 0.16, "mean_absolute_difference_as_percent_of_the_mean_size": 14.1, "mean_absolute_difference_in_changes_between_members_as_percent_of_their_mean_size": 11.5}, "optB88-vdW against r²SCAN+rVV10": {"on_each_member's_sign": {"agree": 6, "disagree": 0, "too_close_to_tell": 2}, "on_each_pair's_order": {"agree": 25, "disagree": 0, "too_close_to_tell": 3}, "mean_difference": 0.113, "mean_absolute_difference_as_percent_of_the_mean_size": 22.8, "mean_absolute_difference_in_changes_between_members_as_percent_of_their_mean_size": 22.8}, "HSE06-D3(BJ) against r²SCAN+rVV10": {"on_each_member's_sign": {"agree": 2, "disagree": 0, "too_close_to_tell": 2}, "on_each_pair's_order": {"agree": 3, "disagree": 0, "too_close_to_tell": 3}, "mean_difference": -0.138, "mean_absolute_difference_as_percent_of_the_mean_size": 53.4, "mean_absolute_difference_in_changes_between_members_as_percent_of_their_mean_size": 17.5}, "ωB97M-V against r²SCAN+rVV10": {"on_each_member's_sign": {"agree": 3, "disagree": 0, "too_close_to_tell": 1}, "on_each_pair's_order": {"agree": 3, "disagree": 0, "too_close_to_tell": 3}, "mean_difference": -0.1, "mean_absolute_difference_as_percent_of_the_mean_size": 38.8, "mean_absolute_difference_in_changes_between_members_as_percent_of_their_mean_size": 12.3}, "RPBE against r²SCAN+rVV10": {"on_each_member's_sign": {"agree": 2, "disagree": 2}, "on_each_pair's_order": {"agree": 6, "disagree": 0}, "mean_difference": 2.27, "mean_absolute_difference_as_percent_of_the_mean_size": 111.3, "mean_absolute_difference_in_changes_between_members_as_percent_of_their_mean_size": 21.5}}}]}